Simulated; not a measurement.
{"formula": "InNbF6", "space_group": "R-3", "property": "effective masses", "method": {"name": "r²SCAN without spin–orbit coupling or phonons, as the bare bands' conductivity masses, averaged over each edge's carriers at 300 K", "program": "The DFT code and BoltzTraP2 26.3.1"}, "notes": ["A carrier's mass is the harmonic mean over directions.", "The distance to the next band is the least at one k-point, among the states within 0.1 eV of the edge.", "Spin–orbit coupling on its heavy atoms can change the masses markedly.", "Coordinates of k are in the reciprocal axes of the conventional cell.", "The remaining notes are on the crystal's structure and ground state.", "The gap of a halide in r²SCAN is typically 25 to 35% too narrow, by our tests."], "caution": "Some of these results are doubtful; see the notes after them.", "values": {"electron_mass_mₑ": 8.4, "electron_masses_by_direction_mₑ": {"in the ab plane": 9.5, "along c": 6.7}, "electron_density_of_states_mass_mₑ": 16, "effective_density_of_conduction_states_at_300_K_per_cm3": 1.6e+21, "conduction_bottom_at": "zone-boundary point k = (0.5, 0, 0.5)", "distance_to_the_next_conduction_band_eV": 0.01, "hole_mass_mₑ": 1.7, "hole_masses_by_direction_mₑ": {"in the ab plane": 2.2, "along c": 1.2}, "hole_density_of_states_mass_mₑ": 3.4, "effective_density_of_valence_states_at_300_K_per_cm3": 1.6e+20, "valence_top_at": "zone-boundary point k = (0.5, 0, 0.5)", "distance_to_the_next_valence_band_eV": "over 3"}, "structure": {"cell": {"a": 5.365, "c": 18.197}, "sites": [["In", "3a", 0, 0, 0], ["Nb", "3b", 0, 0, 0.5], ["F", "18f", -0.0133, 0.2814, 0.5614]], "relaxed_in": "r²SCAN", "starting_structure": "a calculated one, made by putting other elements into a structure from the Materials Project or the Crystallography Open Database and relaxing it with the learned potential PET-OMat"}, "ground_state": {"method": "r²SCAN", "program": "dft", "energy_above_hull_meV_per_atom": 24, "magnetic_order": "none"}, "notes_on_the_results": {"notes": ["Holes, whose edge lies at the zone-boundary point k = (0.5, 0, 0.5): 2.19 mₑ in the ab plane and 1.25 along c, with a harmonic mean of 1.75. Their density-of-states mass, with all bands and valleys, is 3.43 mₑ. At the edge's own wavevector, the next band lies 3.16 eV lower. Among the states within 0.1 eV of the edge, that vertical distance falls to about 3.05 eV.", "The remaining notes are on the crystal's structure and ground state.", "The crystal's relaxation moved far from the starting structure.", "The crystal lies 24 meV per atom above another structure of this formula, one from our own calculations in space group P2/c."], "on_the_method": {"known_error": "We have no test on bands as narrow as its electrons', whose masses depend strongly on the functional, and whose real carriers often hop as small polarons, while in our tests the holes' masses of nine semiconductors were 13% off HSE06's."}}, "run_times": {"this_property": ["r²SCAN single point with band energies, 2 runs (8 atoms, 81 k-points): 8 s (bands at 74 k-points) and 8 s (bands at 97 k-points) on 4 vCPUs (AMD EPYC).", "r²SCAN single point with band energies, 3 runs (8 atoms, 81 k-points): from 4 s (bands at 280 k-points) to 8 s (bands at 320 k-points) on 16 vCPUs (AMD EPYC), summing to 19 s.", "BoltzTraP2, band interpolation and Boltzmann transport (8 atoms, 4 bands, 423 irreducible k-points): 7 s on 4 vCPUs (AMD EPYC).", "Together these used 6.6 vCPU-minutes."]}}